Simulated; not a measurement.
{"formula": "Ba7I2Cl12", "space_group": "P-6", "property": "Bader charges", "method": {"name": "r²SCAN+rVV10, with Bader's analysis of the density", "program": "our DFT code", "known_error": "In our tests on over 100 crystals, our DFT code's and VASP's mean charges of an element differed by 0.01 e in the median, and by about 0.3 e at most, in perchlorates, where our DFT code's match a calculation with all the electrons."}, "notes": ["A Bader charge is not an oxidation state: in a salt it's usually smaller, and in an alloy it also counts how the atoms share the space.", "Our own script averages the atoms' charges, and gives any maximum of the density on a bond between two like atoms of a non-metal or metalloid to those atoms.", "The values leave out spin–orbit coupling.", "The remaining notes are on the crystal's structure and ground state.", "The gap of a halide in r²SCAN+rVV10 is typically 25 to 35% too narrow, by our tests.", "With spin–orbit coupling a gap in r²SCAN+rVV10 is usually too narrow, so it needn't be nearer the real one than the gap without."], "structure": {"cell": {"a": 12.523, "c": 4.772}, "sites": [["Ba", "1a", 0, 0, 0], ["Ba", "3j", 0.4115, 0.1186, 0], ["Ba", "3k", 0.1206, 0.711, 0.5], ["I", "1c", "1/3", "2/3", 0], ["I", "1f", "2/3", "1/3", 0.5], ["Cl", "3j", 0.1187, 0.2774, 0], ["Cl", "3j", 0.4336, 0.3736, 0], ["Cl", "3k", 0.05, 0.4367, 0.5], ["Cl", "3k", 0.2196, 0.1237, 0.5]], "relaxed_in": "r²SCAN+rVV10", "starting_structure": "a calculated one from the Alexandria database"}, "values": {"mean_charges_e": {"Ba": 1.6, "I": -0.76, "Cl": -0.81}, "mean_basin_volumes_Å3": {"Ba": 26.2, "I": 51.6, "Cl": 30.1}}, "ground_state": {"method": "r²SCAN+rVV10", "program": "our DFT code", "energy_above_hull_meV_per_atom": 2, "magnetic_order": "none"}, "run_times": {"this_property": ["Our DFT code, r²SCAN+rVV10 single point with Bader charges (21 atoms, 72 k-points): 21 s on 16 vCPUs (Intel Xeon)."]}}